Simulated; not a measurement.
{"formula": "LaNiRhGe2", "space_group": "I-4m2", "property": "Bader charges", "method": {"name": "r²SCAN, with Bader's analysis of the density", "program": "our DFT code", "known_error": "In our tests on over 100 crystals, our DFT code's and VASP's mean charges of an element differed by 0.01 e in the median, and by about 0.3 e at most, in perchlorates, where our DFT code's match a calculation with all the electrons."}, "notes": ["A Bader charge is not an oxidation state: in a salt it's usually smaller, and in an alloy it also counts how the atoms share the space.", "Our own script averages the atoms' charges, and gives any maximum of the density on a bond between two like atoms of a non-metal or metalloid to those atoms.", "Electrons between the atoms, as in an electride, count as an atom's unless the density has a maximum there.", "The remaining notes are on the crystal's structure and ground state.", "r²SCAN can give a metal moments that are too large, or that the real one lacks, and can choose the wrong order."], "caution": "The crystal's structure or ground state is in some doubt; see the notes after the results.", "values": {"mean_charges_e": {"La": 1.56, "Ni": -0.17, "Rh": -0.74, "Ge": -0.33}, "mean_basin_volumes_Å3": {"La": 21.1, "Ni": 14.2, "Rh": 19.2, "Ge": 18.2}}, "structure": {"cell": {"a": 4.188, "c": 10.356}, "sites": [["La", "2a", 0, 0, 0], ["Ni", "2c", 0, 0.5, 0.25], ["Rh", "2d", 0, 0.5, 0.75], ["Ge", "4e", 0, 0, 0.3705]], "relaxed_in": "r²SCAN", "starting_structure": "a calculated one from the Alexandria database"}, "ground_state": {"method": "r²SCAN", "program": "our DFT code", "energy_above_hull_meV_per_atom": 74, "magnetic_order": "ferromagnetic"}, "notes_on_the_results": {"notes": ["The remaining notes are on the crystal's structure and ground state.", "The crystal lies 74 meV per atom above another structure of this formula, one built by analogy with a form of LaNiRhSn₂, in space group P4/nmm."]}, "run_times": {"this_property": ["Our DFT code, r²SCAN single point with Bader charges (5 atoms, 972 k-points, spin-polarised): 2.1 min on 4 vCPUs (Intel Xeon)."]}}